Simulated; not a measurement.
{"formula": "LiSrAl3N4", "space_group": "P-1", "property": "relaxed structure and ground state", "method": {"name": "LAK", "program": "VASP 6.6.1", "in_general": "The crystal is relaxed with density functional theory in VASP, a plane-wave PAW code, using LAK, a meta-GGA functional, with spin. DFT starts from a learned potential's guess (PET-MAD or PET-OMat) where that lies near the starting structure, and from the starting structure too where the guess goes far. A few collinear magnetic orders are tried wherever a moment survives, and the relaxation keeps the starting symmetry unless such an order lowers it. All this is at 0 K, for perfectly ordered crystals, without zero-point energy, spin–orbit coupling, a Hubbard U or long-range dispersion forces. VASP gives the energies, forces and stresses, and our own optimiser moves the atoms and the cell, with the stress corrected for the finite cutoff."}, "structure": {"cell": {"a": 5.863, "b": 7.5, "c": 9.948, "alpha": 83.73, "beta": 76.86, "gamma": 79.62}, "sites": [["Li", "2i", 0.0303, 0.1727, 0.3894], ["Li", "2i", 0.287, 0.3211, 0.8552], ["Sr", "2i", 0.4759, 0.116, 0.128], ["Sr", "2i", 0.4955, 0.3656, 0.3726], ["Al", "2i", 0.0316, 0.94, 0.1239], ["Al", "2i", 0.0529, 0.455, 0.6227], ["Al", "2i", 0.0645, 0.7042, 0.8663], ["Al", "2i", 0.3238, 0.0566, 0.6005], ["Al", "2i", 0.3257, 0.5597, 0.1019], ["Al", "2i", 0.333, 0.7905, 0.3524], ["N", "2i", 0.113, 0.4183, 0.2196], ["N", "2i", 0.1245, 0.1457, 0.9958], ["N", "2i", 0.15, 0.6327, 0.4713], ["N", "2i", 0.1589, 0.9102, 0.7386], ["N", "2i", 0.3004, 0.7908, 0.1678], ["N", "2i", 0.3302, 0.295, 0.6441], ["N", "2i", 0.3362, 0.0216, 0.4126], ["N", "2i", 0.3483, 0.5682, 0.9079]], "relaxed_in": "LAK", "starting_structure": "a calculated one from the Materials Project", "before_relaxation": {"space_group": "P-1", "cell": {"a": 5.885, "b": 7.531, "c": 9.998, "alpha": 83.58, "beta": 76.82, "gamma": 79.55}, "sites": [["Li", "2i", 0.0327, 0.1745, 0.3875], ["Li", "2i", 0.2906, 0.3201, 0.8559], ["Sr", "2i", 0.4762, 0.1165, 0.1283], ["Sr", "2i", 0.4975, 0.3653, 0.3737], ["Al", "2i", 0.0309, 0.9382, 0.1246], ["Al", "2i", 0.052, 0.4543, 0.6234], ["Al", "2i", 0.0642, 0.7037, 0.867], ["Al", "2i", 0.3211, 0.0572, 0.6], ["Al", "2i", 0.3244, 0.559, 0.1023], ["Al", "2i", 0.3319, 0.7915, 0.3521], ["N", "2i", 0.1137, 0.4163, 0.2202], ["N", "2i", 0.1263, 0.1449, 0.9961], ["N", "2i", 0.1512, 0.6319, 0.4711], ["N", "2i", 0.1591, 0.9097, 0.7389], ["N", "2i", 0.302, 0.7906, 0.1673], ["N", "2i", 0.3308, 0.2953, 0.644], ["N", "2i", 0.338, 0.0226, 0.4116], ["N", "2i", 0.3492, 0.5691, 0.9077]]}}, "values": {"volume_Å3_per_atom": 11.61, "density_g_per_cm3": 3.68, "formation_energy_eV_per_atom": -1.279, "band_gap_eV": 3.64, "least_direct_gap_eV": 3.74, "magnetic_order": "none"}, "notes_on_the_results": {"notes": ["Relaxed LiSrAl₃N₄: space group P-1, 36 atoms in the primitive cell, 11.61 Å³ per atom, 3.68 g/cm³", "Neighbours: Li1 and Li2 have 4 N (3 at 1.99 to 2.09 and 1 at 2.38 to 2.40 Å) [LiN₄, with angles of 88 to 122°]. Sr1 and Sr2 have 8 N at 2.65 to 3.00 Å [SrN₈ cube; more N from 3.54 Å]. Al1 and Al4 have 4 N at 1.86 to 1.96 Å and 2 Al at 2.61 to 2.64 Å [AlN₄, with angles of 94 to 119°]. Al2, Al3, Al5 and Al6 have 4 N at 1.88 to 1.97 Å and 1 Al at 2.63 to 2.64 Å [AlN₄ tetrahedron, angles 93 to 119°]. N1 and N5 have 3 Al at 1.87 to 1.90 Å, 1 Li at 2.38 to 2.40 Å and 2 Sr at 2.77 to 3.00 Å. N2, N3, N4, N6, N7 and N8 have 3 Al at 1.86 to 1.97 Å, 1 Li at 1.99 to 2.09 Å and 2 Sr at 2.65 to 2.90 Å. The shortest Li–Al distance is 2.72 Å, Sr–Al 3.09 Å, Sr–Sr 3.17 Å, Li–Li 3.23 Å and Li–Sr 3.24 Å.", "Formation energy: −1.279 eV per atom, from bcc Li (space group Im-3m), fcc Sr (space group Fm-3m), fcc Al (space group Fm-3m) and N₂ molecules.", "Magnetism: no moments survive from a start with parallel spins.", "Band gap (LAK): 3.64 eV, indirect, from a point near k = (0.13, 0.33, 0.5) to the zone-boundary point k = (0.5, 0.5, 0.5). The least direct gap is 3.74 eV, at a point near k = (0.22, 0.39, 0.55). Here k is in the reciprocal axes of the conventional cell."]}, "run_times": {"this_calculation": ["The learned potential PET-MAD, first guess at the structure, which DFT may not use (36 atoms): 16 s on 4 vCPUs (AMD EPYC).", "VASP, LAK single point, 2 runs (36 atoms): 3.0 min (18 k-points, spin-polarised, light settings) and 6.4 min (60 k-points) on 16 vCPUs (AMD EPYC).", "The learned potential PET-OMat, finite-difference Hessian to precondition DFT's relaxation (36 atoms): 20 s on 4 vCPUs (Intel Xeon).", "VASP, LAK relaxation (36 atoms, 18 k-points, 6 steps): 11 min on 16 vCPUs (AMD EPYC).", "VASP, LAK single point with band energies (36 atoms, 24 k-points, bands at 230 k-points): 47 min on 16 vCPUs (AMD EPYC).", "Together these used 18 vCPU-hours."]}}